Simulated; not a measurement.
{"material": "amorphous SiO₂/largely crystalline HfO₂ with an oxide layer of 75% Th and 25% Al", "family": "dipole layers between amorphous silica and largely crystalline hafnia", "design": {"dopant": "Th", "codopant": "Al", "share": 25}, "added_cations_1e14_per_cm2": {"Al": 1.81, "Th": 5.44}, "method": "Learned potentials made this structure. NEP89 quenched the two films, and PET-MAD relaxed them, and then, with every mass set to 25 u, melted the middle of the stack at 5000 K, held it at 3200 K for 4.5 ps, cooled it to 1400 K in 9 ps and then to 100 K, and relaxed it. r²SCAN at 500 eV (PAW, Γ point, dipole correction) then relaxed it for up to 12 steps, towards 0.12 eV/Å. Atoms tagged 0 stayed where the potentials put them, and those tagged 2 moved as one body. The undoped stacks' and crystalline oxides' values were calculated beforehand in the DFT code, with the same PAW files. A threshold shift is the vacuum step of a blank, which is the same stack with a layer of HfO₂, less this stack's.", "check_against_measurements": "This method missed its check: for six elements, differences between mean shifts were 0.32 V off, where 0.25 was allowed and predicting no change gives 0.44. That supports a large change's direction, and not its size. The other quantities are unchecked. Measured with Al alone, in other stacks: +40 mV for each 10¹⁴/cm² (Suarez-Segovia et al., IEEE Electron Device Letters), and +0.12 V for 0.56 nm of its oxide (Zheng et al., IEEE Transactions on Electron Devices, 2022). No measured shift was compared for Th.", "limits": "There is no silicon channel, gate metal or fixed charge, and the layer was put at the interface by hand. The potentials have no explicit long-range electrostatics. PET-MAD's energies favour large dipoles more than r²SCAN's do, so it probably exaggerates differences between layers. The slab's free faces can set its gap. The melt's height is fixed by an assumed volume for each oxide, which the added thickness mostly repeats.", "note": "This is one small glass. Its step scatters from glass to glass by 0.6 to 1.2 V, depending on the layer, so only the mean of many is a prediction. A state's shares are as the DFT code divides it among the atoms, and another division would give other shares.", "zero_of_the_shifts": "The blank only adds HfO₂ to HfO₂, which should shift nothing, yet its vacuum step lies 0.26 ± 0.05 V from that of the stack with no layer, for an unknown cause. So the zero of these shifts is unsure by about that much, and those from the blank were mostly more negative than the measured ones. This layer's mean shift is negative from the blank and positive from the stack with no layer, so the calculation doesn't show which way it moves a threshold.", "threshold_shift_of_all_cells_V": {"mean": -0.252, "standard_error": 0.064, "cells": 127, "mean_from_the_stack_with_no_layer": 0.019}, "r2SCAN": {"vacuum_step_hafnia_less_silica_eV": -1.724, "slab_gap_eV": 4.192, "highest_filled_state_shares": {"O": 0.93, "Si": 0.02, "Hf": 0.0, "Al": 0.0, "Th": 0.04}, "lowest_empty_state_shares": {"O": 0.4, "Si": 0.0, "Hf": 0.59, "Al": 0.0, "Th": 0.01}, "threshold_shift_V": 0.106, "largest_force_left_eV_per_angstrom": 0.112, "dopants": {"Al": {"effective_coordination_number": 4.47, "oxygen_bond_angstrom": 1.803, "share_of_its_oxygens_on_Si": 0.22, "share_of_its_oxygens_on_Hf": 0.67}, "Th": {"effective_coordination_number": 5.36, "oxygen_bond_angstrom": 2.325, "share_of_its_oxygens_on_Si": 0.55, "share_of_its_oxygens_on_Hf": 0.48}}, "Si_O_Si_bridges": 37, "oxygens_on_one_Si": 22, "O_O_bonds": 0}, "structure_from_the_learned_potentials": {"cell_angstrom": [10.5, 10.5, 30.0], "elements": "O O O O O O Si Si O Si Si O Si Si O O O Si O O O O O Si O Si O O O O O O Si O O Si Si Si O Si O O O O Si O O O Si O O Si Si Si O Si O O O Si O Si O O O Si O O O Si O O O Hf O Hf O O Hf O O O O O Hf Hf O O O O O O Hf O Hf O O O O Hf O O O O O O Hf Hf Hf Hf O O Hf O O O Hf Hf O O O Hf O O O Hf Hf Hf O Hf O O O Hf Hf O O Hf O O O O O Hf Al O O Th Th O O O O O O O Al O Th Th O O O O O Th Th", "tags": "01001011010111000000111110000110010111011001010100001110001000111111111121122112221212221211211211112221111212112222212221212222212112111211211111111111111111111111111", "positions_angstrom": [[6.141, 8.973, 7.591], [3.831, 4.859, 13.488], [9.391, 1.949, 9.351], [10.166, 5.298, 6.545], [1.107, 7.743, 10.111], [6.963, 2.756, 8.703], [8.357, 3.191, 9.461], [2.301, 0.088, 15.695], [1.742, 6.793, 5.773], [4.324, 8.759, 10.83], [8.683, 5.002, 7.151], [6.83, 4.368, 16.792], [2.634, 5.918, 13.611], [6.504, 7.884, 16.481], [5.403, 3.307, 6.746], [3.148, 7.397, 7.95], [1.824, 9.548, 8.274], [3.17, 6.574, 6.545], [3.683, 3.306, 8.723], [4.172, 9.455, 9.34], [5.589, 9.537, 11.439], [4.175, 4.404, 16.388], [1.83, 5.979, 12.174], [2.976, 4.057, 10.0], [4.523, 7.189, 10.533], [0.199, 6.823, 6.295], [8.494, 9.266, 6.867], [4.538, 7.1, 5.816], [6.724, 8.22, 5.296], [1.985, 2.04, 13.136], [10.409, 3.284, 12.281], [7.877, 6.436, 6.93], [0.592, 8.653, 8.861], [1.936, 5.268, 9.666], [10.077, 9.801, 9.344], [9.807, 0.623, 10.176], [2.342, 8.697, 13.225], [9.878, 8.024, 13.984], [7.638, 0.006, 9.105], [5.465, 5.224, 16.952], [2.425, 9.979, 14.213], [3.407, 5.007, 6.796], [8.854, 4.558, 8.724], [6.646, 9.059, 15.393], [5.357, 8.448, 6.234], [1.78, 5.457, 14.926], [4.016, 9.436, 6.576], [8.378, 2.616, 20.236], [8.147, 7.855, 6.085], [7.968, 3.675, 6.465], [6.979, 1.038, 6.758], [7.304, 10.127, 7.578], [1.142, 2.302, 11.809], [5.266, 5.771, 10.252], [8.667, 0.369, 11.35], [4.506, 4.257, 7.712], [0.11, 7.644, 7.697], [5.345, 5.358, 8.626], [9.264, 6.517, 13.96], [3.329, 9.028, 8.024], [9.567, 7.525, 5.317], [6.842, 2.643, 7.093], [10.071, 5.849, 10.904], [0.769, 8.28, 13.163], [8.832, 9.004, 13.194], [8.724, 0.078, 12.957], [4.245, 4.631, 10.83], [8.427, 3.87, 14.066], [6.673, 5.796, 11.007], [1.118, 6.228, 10.722], [3.156, 7.447, 13.858], [0.603, 0.953, 11.086], [10.305, 3.61, 24.703], [1.156, 6.878, 20.51], [2.904, 7.242, 17.236], [10.304, 10.3, 23.177], [5.054, 9.182, 22.89], [6.731, 0.136, 20.995], [3.346, 8.855, 18.264], [5.053, 6.46, 22.691], [5.054, 3.931, 22.881], [6.802, 3.611, 24.7], [8.385, 0.995, 16.402], [8.554, 9.186, 22.884], [5.129, 6.296, 20.414], [6.804, 5.049, 23.171], [10.306, 6.416, 24.642], [10.302, 1.167, 24.654], [4.055, 2.902, 19.841], [1.553, 9.181, 22.886], [0.15, 6.27, 17.02], [10.265, 1.266, 18.94], [1.553, 7.708, 24.274], [10.241, 5.242, 21.066], [4.892, 1.341, 20.661], [8.555, 3.936, 22.888], [2.383, 3.656, 17.936], [9.868, 7.599, 19.97], [10.496, 3.031, 15.424], [6.865, 0.487, 15.278], [5.062, 1.21, 22.693], [8.554, 6.463, 22.688], [3.301, 8.856, 24.704], [1.636, 8.453, 19.287], [8.7, 5.234, 18.939], [5.348, 1.67, 15.549], [6.36, 9.253, 19.394], [1.554, 2.462, 24.279], [8.709, 0.704, 20.353], [5.053, 7.71, 24.277], [5.274, 0.501, 18.892], [2.585, 1.703, 15.677], [10.306, 5.047, 23.171], [3.304, 6.414, 24.646], [1.558, 6.458, 22.688], [10.302, 8.858, 24.701], [3.304, 10.295, 23.176], [2.092, 5.487, 16.916], [6.803, 6.417, 24.645], [6.804, 8.859, 24.703], [8.555, 1.215, 22.693], [1.48, 0.991, 20.3], [1.556, 3.928, 22.884], [5.698, 6.565, 16.022], [3.305, 3.608, 24.701], [3.305, 5.046, 23.171], [8.553, 7.713, 24.273], [5.055, 2.463, 24.275], [3.306, 1.166, 24.646], [9.874, 3.676, 19.577], [1.55, 1.208, 22.696], [1.585, 5.556, 19.162], [9.812, 3.447, 17.641], [6.804, 10.301, 23.178], [10.181, 1.624, 16.811], [10.399, 10.436, 21.086], [4.433, 8.208, 19.898], [8.554, 2.462, 24.28], [3.322, 0.254, 21.084], [8.23, 9.803, 18.904], [6.808, 1.168, 24.653], [0.87, 10.45, 16.495], [5.622, 8.586, 17.664], [8.401, 6.282, 20.549], [9.812, 2.764, 13.866], [3.528, 10.018, 16.589], [3.02, 9.031, 11.787], [10.021, 8.374, 17.646], [3.942, 2.055, 17.477], [7.967, 7.378, 17.043], [5.166, 5.618, 18.535], [7.206, 0.613, 13.318], [7.856, 3.212, 10.989], [4.971, 1.951, 12.114], [9.991, 8.517, 15.507], [9.709, 1.008, 13.788], [2.618, 4.098, 19.716], [6.89, 7.606, 20.352], [8.471, 5.157, 12.161], [6.349, 0.973, 10.832], [3.365, 5.303, 20.948], [1.291, 2.99, 20.303], [2.158, 2.94, 10.756], [6.712, 5.174, 21.073], [2.526, 0.589, 18.675], [8.871, 5.004, 16.215], [3.918, 2.744, 13.841]]}, "structure_after_r2SCAN": {"cell_angstrom": [10.5, 10.5, 30.0], "elements": "O O O O O O Si Si O Si Si O Si Si O O O Si O O O O O Si O Si O O O O O O Si O O Si Si Si O Si O O O O Si O O O Si O O Si Si Si O Si O O O Si O Si O O O Si O O O Si O O O Hf O Hf O O Hf O O O O O Hf Hf O O O O O O Hf O Hf O O O O Hf O O O O O O Hf Hf Hf Hf O O Hf O O O Hf Hf O O O Hf O O O Hf Hf Hf O Hf O O O Hf Hf O O Hf O O O O O Hf Al O O Th Th O O O O O O O Al O Th Th O O O O O Th Th", "tags": "01001011010111000000111110000110010111011001010100001110001000111111111121122112221212221211211211112221111212112222212221212222212112111211211111111111111111111111111", "positions_angstrom": [[6.141, 8.973, 7.591], [4.067, 4.885, 13.443], [9.391, 1.949, 9.351], [10.166, 5.298, 6.545], [1.106, 7.739, 10.12], [6.963, 2.756, 8.703], [8.362, 3.192, 9.46], [2.412, -0.015, 15.753], [1.742, 6.793, 5.773], [4.352, 8.75, 10.823], [8.683, 5.002, 7.151], [7.052, 4.264, 16.857], [2.818, 5.882, 13.595], [6.707, 7.798, 16.538], [5.403, 3.307, 6.746], [3.148, 7.397, 7.95], [1.824, 9.548, 8.274], [3.17, 6.574, 6.545], [3.683, 3.306, 8.723], [4.172, 9.455, 9.34], [5.616, 9.523, 11.435], [4.423, 4.281, 16.37], [1.971, 5.972, 12.182], [2.999, 4.068, 10.003], [4.559, 7.183, 10.527], [0.199, 6.823, 6.295], [8.494, 9.266, 6.867], [4.538, 7.1, 5.816], [6.724, 8.22, 5.296], [2.128, 2.008, 13.128], [10.474, 3.203, 12.309], [7.877, 6.436, 6.93], [0.592, 8.653, 8.861], [1.965, 5.281, 9.678], [10.077, 9.801, 9.344], [9.859, 0.633, 10.175], [2.42, 8.647, 13.255], [9.962, 7.964, 14.019], [7.638, 0.006, 9.105], [5.681, 5.116, 16.98], [2.486, 9.924, 14.253], [3.407, 5.007, 6.796], [8.854, 4.558, 8.724], [6.879, 8.994, 15.471], [5.357, 8.448, 6.234], [2.024, 5.31, 14.918], [4.016, 9.436, 6.576], [8.614, 2.559, 20.266], [8.147, 7.855, 6.085], [7.968, 3.675, 6.465], [6.979, 1.038, 6.758], [7.304, 10.127, 7.578], [1.231, 2.266, 11.832], [5.292, 5.763, 10.248], [8.737, 0.35, 11.364], [4.506, 4.257, 7.712], [0.11, 7.644, 7.697], [5.345, 5.358, 8.626], [9.36, 6.447, 14.034], [3.329, 9.028, 8.024], [9.567, 7.525, 5.317], [6.842, 2.643, 7.093], [10.141, 5.819, 11.007], [0.858, 8.196, 13.207], [8.926, 8.907, 13.156], [8.809, -0.013, 12.951], [4.279, 4.62, 10.823], [8.485, 3.8, 14.076], [6.712, 5.778, 10.98], [1.175, 6.232, 10.764], [3.265, 7.423, 13.902], [0.68, 0.943, 11.055], [10.469, 3.555, 24.764], [1.345, 6.751, 20.54], [3.157, 7.054, 17.309], [10.467, 10.246, 23.238], [5.218, 9.127, 22.951], [6.907, 0.056, 21.046], [3.55, 8.713, 18.286], [5.217, 6.405, 22.752], [5.218, 3.876, 22.942], [6.965, 3.556, 24.761], [8.568, 1.015, 16.46], [8.717, 9.131, 22.946], [5.32, 6.213, 20.434], [6.967, 4.994, 23.232], [10.47, 6.362, 24.704], [10.465, 1.112, 24.715], [4.239, 2.816, 19.919], [1.716, 9.126, 22.947], [0.348, 6.223, 16.994], [10.458, 1.187, 18.974], [1.716, 7.653, 24.336], [10.414, 5.158, 21.143], [5.063, 1.248, 20.721], [8.718, 3.881, 22.95], [2.658, 3.594, 17.982], [10.06, 7.498, 20.013], [10.559, 2.959, 15.392], [7.05, 0.431, 15.34], [5.225, 1.155, 22.754], [8.717, 6.408, 22.749], [3.464, 8.802, 24.766], [1.844, 8.3, 19.301], [8.889, 5.132, 19.002], [5.491, 1.547, 15.615], [6.557, 9.176, 19.439], [1.717, 2.407, 24.34], [8.896, 0.65, 20.382], [5.217, 7.655, 24.338], [5.448, 0.424, 18.936], [2.67, 1.609, 15.787], [10.469, 4.992, 23.232], [3.468, 6.359, 24.708], [1.722, 6.403, 22.75], [10.466, 8.803, 24.763], [3.467, 10.24, 23.238], [2.249, 5.379, 16.928], [6.966, 6.362, 24.707], [6.968, 8.804, 24.764], [8.718, 1.16, 22.755], [1.657, 0.914, 20.339], [1.719, 3.874, 22.946], [5.933, 6.465, 16.05], [3.468, 3.553, 24.763], [3.468, 4.992, 23.233], [8.716, 7.658, 24.334], [5.219, 2.408, 24.337], [3.47, 1.111, 24.707], [10.111, 3.634, 19.606], [1.713, 1.153, 22.757], [1.65, 5.397, 19.192], [10.198, 3.443, 17.664], [6.968, 10.246, 23.239], [10.398, 1.583, 16.838], [10.566, 10.38, 21.144], [4.637, 8.123, 19.943], [8.718, 2.408, 24.341], [3.486, 0.176, 21.148], [8.414, 9.727, 18.942], [6.972, 1.113, 24.715], [0.998, 10.333, 16.58], [5.8, 8.49, 17.71], [8.586, 6.192, 20.591], [9.843, 2.667, 13.853], [3.646, 9.875, 16.609], [3.062, 9.0, 11.809], [10.179, 8.312, 17.679], [4.134, 1.931, 17.525], [8.151, 7.294, 17.129], [5.37, 5.517, 18.564], [7.31, 0.508, 13.378], [7.897, 3.223, 10.995], [5.147, 1.985, 12.264], [10.058, 8.498, 15.524], [9.808, 0.904, 13.784], [2.804, 4.012, 19.755], [7.078, 7.515, 20.373], [8.485, 5.145, 12.187], [6.411, 0.957, 10.872], [3.496, 5.273, 20.958], [1.499, 2.906, 20.36], [2.194, 2.945, 10.76], [6.879, 5.104, 21.138], [2.711, 0.509, 18.726], [9.073, 4.905, 16.206], [4.026, 2.771, 13.919]]}, "run_times": ["melt and quench of 2 cells with the learned potential PET-MAD, 64 runs (167 atoms): 3,600 to 5,682 s each on 4 vCPUs (AMD EPYC).", "r²SCAN relaxation, 127 runs (167 atoms): 162 to 1,112 s each on 16 vCPUs (AMD EPYC, Intel Xeon).", "HSE06 single point, 4 runs (167 atoms): 688 to 862 s each on 16 vCPUs (AMD EPYC, Intel Xeon)."]}